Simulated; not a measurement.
{"formula": "ErNiAl4", "space_group": "Cmcm", "property": "optical response and colour of a metal", "method": {"name": "r²SCAN", "program": "our DFT code", "known_error": "In our tests on 21 metals, its reflectance near 633 nm missed the measured one by 4 percentage points in the median, but by 19 to 28 in copper, TiN and AuAl₂, and in an earlier test by 38 in VN."}, "notes": ["The spectrum is that of independent particles, without local fields or spin–orbit coupling. The free electrons' damping isn't calculated, but taken as 0.1 eV. The transitions between bands are smeared by 0.1 eV, and their lifetimes, which would smooth peaks and dips, are left out.", "A reflectance is a flat surface's at normal incidence, and the colour is that of its mirror reflection in daylight. They and ε are means over polarisations. The film is free-standing and has that mean ε, and the sunlight is AM1.5G. The sphere is far smaller than the wavelength, and a value for a range is a mean over photon energy.", "The 4f electrons of Er are held in the core, so every transition from or to them is missing.", "The lowest plasmon is taken as the first energy at which ε₁ rises through zero with an ε₂ under 2, or under 5 if that zero is sharp. The strongest peak of energy loss can lie far higher. Over 8 eV ε₁ often grazes zero, so the plasmon can be many eV wide, and another zero could have counted. Its energy hasn't been tested against measurement.", "The remaining notes are on the crystal's structure and ground state.", "Er is calculated as trivalent, with its 4f electrons held in the core, so their moment and levels are left out. Its PAW file is pslibrary's, regenerated with an added f projector that was set by agreement with VASP."], "values": {"unscreened_plasma_energy_of_free_electrons_eV": 4.42, "least_unscreened_plasma_energy_over_polarisations_eV": 2.88, "polarisation_of_plasmon_and_onset": "along a", "lowest_plasmon_eV": 15.97, "interband_onset_eV": null, "reflectance_percent": {"450 nm": 59, "550 nm": 58, "633 nm": 57, "650 nm": 57}, "permittivity_at_633_nm": {"ε1": 0.83, "ε2": 25}, "interband_ε2": {"0.5 eV": 58, "0.75 eV": 43, "1 eV": 33, "1.25 eV": 32, "1.5 eV": 32, "2 eV": 24, "3 eV": 19, "5 eV": 8.0}, "colour_CIELAB": {"L*": 81, "a*": -1, "b*": -1, "C*": 1}, "sunlight_absorbed_by_an_opaque_piece_percent": 38, "daylight_through_a_10_nm_film_percent": 17, "width_of_hyperbolic_range_eV": 0.0, "absorption_of_a_small_sphere_in_water_um2_per_um3": {"400 to 700 nm": 12, "700 to 1350 nm": 4.6}, "mean_interband_ε2_from_800_to_2500_nm": 37}, "structure": {"cell": {"a": 4.018, "b": 15.208, "c": 6.584}, "sites": [["Er", "4c", 0, 0.3811, 0.25], ["Ni", "4c", 0, 0.7274, 0.25], ["Al", "4a", 0, 0, 0], ["Al", "4c", 0, 0.5763, 0.25], ["Al", "8f", 0, 0.1886, 0.0533]], "relaxed_in": "r²SCAN", "starting_structure": "a calculated one from the Materials Project"}, "ground_state": {"method": "r²SCAN", "program": "our DFT code", "energy_above_hull_meV_per_atom": 0, "magnetic_order_without_4f_moments": "none"}, "notes_on_the_results": {"notes": ["The free electrons' plasma energy is 4.42 eV (5.3 along a, 2.9 along b and 4.7 along c). The plasmon is given for light polarised along a, where the crystal conducts best. That polarisation's ε₁ first rises through zero at 1.97 eV, but with an ε₂ of 21 that is too damped to count as a plasmon. The lowest zero that is sharp, or has little loss, is the plasmon at 15.97 eV.", "For light polarised along a, the ε₂ of the transitions between bands is already over 1 at 0.3 eV, the lowest energy that is looked at, so no onset is given. A clear window, in which it stays under 1 just above the plasmon, is looked for only where the plasmon lies under 5 eV.", "At 633 nm, by axis, ε is −0.09 + 22i along a, 4.5 + 27i along b and −1.9 + 26i along c. Depending on the polarisation, it reflects 55% along a, 56% along b and 59% along c, a contrast of 4 points.", "The absorption of a small sphere of it in water has no strong, clear peak between 0.5 and 5 eV, but rises to 64 μm² per μm³ by 5 eV. The sphere's plasmon needs ε₁ near −3.5 and a small ε₂.", "From 0.37 eV to 2.35 eV, ε₁ is negative for one polarisation and positive for another. But to count as hyperbolic it has to be larger in size than ε₂ in both, and no such range is 0.05 eV wide. Within that stretch it comes nearest at 0.67 eV, where ε is −51 + 49i along a, 16 + 56i along b and −36 + 56i along c."]}, "run_times": {"this_property": ["Our DFT code, r²SCAN single point with independent-particle optics (12 atoms, 360 k-points, 80 empty bands): 31 min on 4 vCPUs (AMD EPYC)."]}}